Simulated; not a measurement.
{"formula": "LiSr2CeTe4", "space_group": "P2/m", "property": "orbital make-up of the electronic states", "method": {"name": "r²SCAN+rVV10, with Löwdin's projections of the states", "program": "our DFT code", "known_error": "In our tests on 61 crystals, our DFT code and VASP agreed within 0.05 eV on a centre and 1 point on a share nine times in ten, but another choice of orbitals often changes a share by 10 to 60% of itself, and typically moves a centre by 0.1 eV, or by 0.3 for an early metal's d and 0.7 for a metal's p."}, "notes": ["Our DFT code projects the states on free atoms' orbitals, made orthogonal by Löwdin's method, and our own script averages over energy, so counts and shares are approximate.", "A shell's centre is the mean energy of the middle 80% of its filled states, over all its element's atoms, and its marks are the means around their 10% and 90% points. Its count includes its share of the bonds, so a formally empty shell has one too.", "Energies are from the valence-band top, and states are counted down to −12 eV, or −17 for Ce 5d, Te 5s and Te 5p. A shell may have gaps between its marks, so its centre is a mean and needn't be a level. Weight in a distant band can pull a mark far out, and the centre too.", "The shares of the highest filled and the lowest empty state are means over any states that are degenerate with them. Those within 0.3 eV can differ, since a flatter band nearby can outweigh that state.", "The rest of the states lies in shells that aren't named, such as most elements' outer s, or in no orbital, as between the atoms. Most metals' empty p shells aren't projected on, so their neighbours' counts and shares take in part of that weight.", "The empty d shell of Sr is projected on for the shares, and not for the counts.", "The d shells of Sr and Ce are wide enough to take in part of the neighbours' states, so their weight in the filled states can be too high.", "These states are calculated without spin–orbit coupling, which would split Ce 4f and Te 5p.", "The remaining notes are on the crystal's structure and ground state.", "r²SCAN leaves the 4f electron of trivalent Ce at the Fermi level, which can make an insulator a metal. A partly filled 4f shell has several states in r²SCAN, and a calculation can end in one that is up to 0.1 eV per atom above the lowest.", "r²SCAN+rVV10 can choose the wrong magnetic order, or give one to a crystal that really has none."], "caution": "The crystal's structure or ground state is in some doubt; see the notes after the results.", "values": {"filled_shells": {"Ce 5d": {"electrons_per_atom": 1.8, "centre_eV": null, "lower_mark_eV": null, "upper_mark_eV": -1.5}, "Ce 4f": {"electrons_per_atom": 1.2, "centre_eV": -0.16, "lower_mark_eV": -1.5, "upper_mark_eV": 0.0}, "Te 5s": {"electrons_per_atom": 1.8, "centre_eV": -10.41, "lower_mark_eV": -10.8, "upper_mark_eV": -10.0}, "Te 5p": {"electrons_per_atom": 5.1, "centre_eV": -1.99, "lower_mark_eV": -3.1, "upper_mark_eV": -1.0}}, "shares_within_0.3_eV_of_the_valence_band_top_percent": {"Ce 4f": 99}, "shares_within_0.3_eV_of_the_conduction_band_bottom_percent": {"Ce 4f": 85, "Ce 5d": 7, "Sr 4d": 5, "Te 5p": 2, "the rest": 1}, "shares_of_the_highest_filled_state_percent": {"Ce 4f": 100}, "shares_of_the_lowest_empty_state_percent": {"Ce 5d": 57, "Sr 4d": 38, "Te 5p": 1, "the rest": 4}}, "structure": {"cell": {"a": 7.889, "b": 4.619, "c": 7.934, "beta": 109.05}, "sites": [["Li", "1a", 0, 0, 0], ["Sr", "1f", 0, 0.5, 0.5], ["Sr", "1g", 0.5, 0, 0.5], ["Ce", "1e", 0.5, 0.5, 0], ["Te", "2m", 0.25, 0, 0.7648], ["Te", "2n", 0.2448, 0.5, 0.2349]], "relaxed_in": "r²SCAN+rVV10", "starting_structure": "a calculated one from the Alexandria database"}, "ground_state": {"method": "r²SCAN+rVV10", "program": "our DFT code", "energy_above_hull_meV_per_atom": 39, "magnetic_order": "antiferromagnetic", "kind_of_order_is_decided_in_this_method": false}, "notes_on_the_results": {"notes": ["Part of Ce 5d lies far down, among the s bands, which pull its lower mark down to −9.2 eV, and can pull its centre too, which comes out at −2.97 eV, so neither is given as a value.", "The remaining notes are on the crystal's structure and ground state.", "The magnetic order is undecided, since the lowest states are too close to rank with confidence.", "Beside the open 4f shell of trivalent Ce, the gap in r²SCAN+rVV10 usually opens at the 4f levels, and one of this size was typically a third of HSE06's in our tests."]}, "run_times": {"this_property": ["Our DFT code, r²SCAN+rVV10 single point with density of states, 2 runs (16 atoms, 4×4×4 k-mesh, 384-point k-mesh for the density of states, spin-polarised): 2.8 to 3.0 min each on 16 vCPUs (Intel Xeon).", "Of these, the runs added for the analysis of the shells (methods run: r²SCAN+rVV10) used 45 vCPU-minutes.", "Of these, the runs added for the analysis of the band edges (methods run: r²SCAN+rVV10) used 48 vCPU-minutes.", "A calculation may also rest on runs that weren't added for it."]}}